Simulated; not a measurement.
{"material": "amorphous SiO₂/largely crystalline HfO₂ with an oxide layer of 75% Na and 25% Tb", "family": "dipole layers between amorphous silica and largely crystalline hafnia", "design": {"dopant": "Na", "codopant": "Tb", "share": 25}, "added_cations_1e14_per_cm2": {"Na": 5.44, "Tb": 1.81}, "method": "Learned potentials made this structure. NEP89 quenched the two films, and PET-MAD relaxed them, and then, with every mass set to 25 u, melted the middle of the stack at 5000 K, held it at 3200 K for 4.5 ps, cooled it to 1400 K in 9 ps and then to 100 K, and relaxed it. r²SCAN in our DFT code at 500 eV (PAW, Γ point, dipole correction) then relaxed it for up to 12 steps, towards 0.12 eV/Å. Atoms tagged 0 stayed where the potentials put them, and those tagged 2 moved as one body. The undoped stacks' and crystalline oxides' values were calculated beforehand in our DFT code, with the same PAW files. A threshold shift is the vacuum step of a blank, which is the same stack with a layer of HfO₂, less this stack's. The learned potential is poor for open 4f shells, so it melted Y in place of Tb, and only the DFT relaxation tells the two apart. There Tb is trivalent, with its 4f electrons held in the core, so their levels are left out of the gap.", "check_against_measurements": "This method missed its check: for six elements, differences between mean shifts were 0.32 V off, where 0.25 was allowed and predicting no change gives 0.44. That supports a large change's direction, and not its size. The other quantities are unchecked. No measured shift was compared for Na. No measured shift was compared for Tb.", "limits": "There is no silicon channel, gate metal or fixed charge, and the layer was put at the interface by hand. The potentials have no explicit long-range electrostatics. PET-MAD's energies favour large dipoles more than r²SCAN's do, so it probably exaggerates differences between layers. The slab's free faces can set its gap. The melt's height is fixed by an assumed volume for each oxide, which the added thickness mostly repeats.", "note": "This is one small glass. Its step scatters from glass to glass by 0.6 to 1.2 V, depending on the layer, so only the mean of many is a prediction. A state's shares are as our DFT code divides it among the atoms, and another division would give other shares.", "caution": "Some of these results are doubtful; see the notes after them.", "zero_of_the_shifts": "The blank only adds HfO₂ to HfO₂, which should shift nothing, yet its vacuum step lies 0.26 ± 0.05 V from that of the stack with no layer, for an unknown cause. So the zero of these shifts is unsure by about that much, and those from the blank were mostly more negative than the measured ones.", "threshold_shift_of_all_cells_V": {"mean": -1.317, "standard_error": 0.083, "cells": 126, "mean_from_the_stack_with_no_layer": -1.059}, "r2SCAN": {"vacuum_step_hafnia_less_silica_eV": -0.727, "slab_gap_eV": 3.457, "highest_filled_state_shares": {"O": 0.94, "Si": 0.01, "Hf": 0.01, "Na": 0.01, "Tb": 0.04}, "lowest_empty_state_shares": {"O": 0.4, "Si": 0.0, "Hf": 0.6, "Na": 0.0, "Tb": 0.0}, "threshold_shift_V": -0.969, "largest_force_left_eV_per_angstrom": 0.042, "dopants": {"Na": {"effective_coordination_number": 3.73, "oxygen_bond_angstrom": 2.352, "share_of_its_oxygens_on_Si": 0.81, "share_of_its_oxygens_on_Hf": 0.24}, "Tb": {"effective_coordination_number": 5.4, "oxygen_bond_angstrom": 2.247, "share_of_its_oxygens_on_Si": 0.36, "share_of_its_oxygens_on_Hf": 0.55}}, "Si_O_Si_bridges": 43, "oxygens_on_one_Si": 10, "O_O_bonds": 0}, "structure_from_the_learned_potentials": {"cell_angstrom": [10.5, 10.5, 28.0], "elements": "O O O O O Si Si O O O O O O O Si O O Si O O O Si Si Si Si O O Si O O O Si O Si O O O O O O O Si O O O Si O Si O O Si Si O O Si O Si O O Si Si O O O Si O Si O O Si O Si O O O O Hf Hf O Hf Hf O O O O O O O O Hf O O Hf Hf O Hf O Hf Hf O O O Hf O Hf Hf O Hf O Hf O O O O Hf O Hf Hf O Hf O Hf O Hf O O O O O O O O O O O O O O O Hf Hf Hf O O O O Na Na O Na Na Tb O O Tb Na O Na", "tags": "00010000110000011110000101110100111110010010011010111110110100111001111021121221221111122221212221111121122211212212122211121112221211222121211211111111111111", "positions_angstrom": [[8.595, 2.858, 5.065], [7.49, 2.323, 7.375], [4.572, 2.184, 7.66], [4.443, 4.142, 12.197], [8.938, 7.068, 8.316], [7.246, 3.088, 5.966], [4.482, 1.883, 6.07], [7.182, 4.684, 6.249], [8.394, 3.179, 11.763], [5.594, 10.298, 8.419], [0.291, 10.341, 7.73], [3.583, 8.041, 5.613], [9.866, 8.601, 6.023], [5.073, 6.066, 6.177], [10.054, 2.414, 5.667], [10.087, 5.153, 11.462], [2.033, 5.106, 11.895], [5.186, 1.352, 8.959], [3.759, 0.64, 9.64], [5.875, 2.416, 5.386], [7.478, 7.368, 6.215], [3.532, 6.531, 6.217], [8.811, 2.454, 8.297], [5.302, 5.382, 12.901], [6.568, 6.095, 6.752], [9.052, 3.708, 9.279], [0.632, 10.384, 15.436], [2.479, 0.959, 12.248], [2.935, 6.519, 7.738], [3.247, 4.454, 9.733], [10.207, 0.818, 5.329], [3.209, 9.513, 6.201], [2.616, 2.415, 11.383], [0.447, 9.177, 11.45], [10.11, 9.328, 12.761], [1.457, 1.351, 13.418], [8.991, 1.134, 9.221], [2.65, 5.409, 5.403], [6.499, 6.269, 8.373], [6.109, 2.138, 9.899], [4.184, 0.282, 5.825], [2.167, 3.931, 5.944], [1.089, 5.867, 9.464], [8.343, 9.506, 7.842], [10.048, 2.59, 7.277], [7.649, 6.773, 9.392], [5.519, 9.921, 14.953], [9.527, 10.202, 8.739], [7.873, 5.622, 10.46], [0.786, 3.398, 5.241], [3.126, 3.998, 11.314], [0.395, 1.355, 14.699], [10.078, 9.437, 10.052], [4.409, 8.472, 10.07], [0.897, 6.001, 11.078], [2.064, 4.099, 7.579], [4.194, 9.67, 9.012], [10.148, 1.28, 17.381], [1.741, 9.798, 5.605], [8.802, 4.336, 10.792], [8.673, 8.107, 7.047], [3.147, 9.31, 7.803], [0.986, 7.58, 11.416], [5.242, 6.59, 11.776], [5.588, 8.025, 11.144], [3.262, 2.797, 5.54], [2.335, 5.307, 8.65], [6.999, 7.998, 10.275], [3.907, 0.526, 12.977], [5.426, 10.378, 13.364], [5.639, 9.094, 12.353], [0.245, 10.005, 6.139], [3.848, 2.853, 22.868], [2.155, 1.104, 17.288], [6.72, 4.882, 13.34], [1.406, 2.852, 22.929], [8.833, 1.26, 18.811], [2.556, 4.602, 22.503], [9.056, 8.101, 20.914], [0.904, 9.979, 17.452], [10.467, 6.351, 21.404], [9.096, 9.857, 22.865], [5.98, 2.632, 15.253], [4.953, 6.373, 19.311], [2.34, 9.895, 19.122], [4.964, 9.671, 18.992], [4.75, 1.04, 17.216], [9.096, 2.856, 22.867], [6.654, 2.854, 22.922], [2.555, 1.102, 22.502], [6.336, 1.104, 21.104], [10.282, 4.671, 17.3], [7.802, 4.603, 22.496], [3.584, 6.107, 15.914], [1.406, 9.85, 22.927], [10.469, 2.853, 21.398], [9.058, 1.11, 20.911], [0.984, 2.913, 17.491], [3.514, 1.126, 18.793], [9.919, 9.831, 19.146], [4.847, 4.931, 17.158], [2.401, 2.917, 18.995], [2.555, 8.1, 22.504], [7.378, 0.532, 17.586], [0.939, 6.411, 17.422], [5.217, 6.354, 21.394], [6.331, 4.604, 21.105], [7.802, 8.103, 22.496], [10.106, 8.014, 17.164], [3.587, 4.578, 18.811], [3.808, 1.104, 20.917], [7.222, 8.263, 17.542], [6.655, 6.354, 22.92], [3.848, 9.856, 22.874], [8.906, 7.998, 18.77], [3.807, 8.108, 20.918], [3.456, 8.178, 18.778], [7.805, 1.104, 22.494], [1.084, 1.103, 21.113], [10.471, 9.851, 21.398], [7.714, 6.365, 19.234], [8.832, 4.628, 18.759], [4.892, 2.908, 19.217], [5.218, 2.853, 21.396], [1.023, 2.674, 15.467], [2.398, 4.632, 17.049], [10.222, 2.929, 19.276], [1.082, 4.604, 21.117], [1.408, 6.351, 22.935], [3.851, 6.354, 22.871], [10.222, 6.414, 19.229], [6.656, 9.854, 22.922], [4.375, 5.849, 14.195], [2.117, 8.295, 17.22], [9.053, 4.61, 20.912], [3.804, 4.608, 20.914], [9.096, 6.353, 22.876], [7.739, 2.915, 18.882], [1.084, 8.098, 21.116], [5.882, 9.871, 17.018], [5.217, 9.855, 21.399], [6.291, 6.407, 17.792], [1.659, 6.421, 15.437], [6.333, 8.105, 21.106], [4.65, 7.628, 16.948], [9.366, 1.681, 14.325], [7.617, 1.145, 11.055], [1.013, 4.499, 14.106], [1.767, 10.236, 11.389], [0.759, 8.339, 14.464], [8.468, 10.132, 13.921], [6.19, 2.903, 17.267], [7.465, 4.885, 17.215], [6.644, 0.863, 13.033], [7.45, 2.833, 13.756], [2.077, 2.002, 8.927], [2.422, 6.364, 18.875], [3.757, 1.692, 15.228]]}, "structure_after_r2SCAN": {"cell_angstrom": [10.5, 10.5, 28.0], "elements": "O O O O O Si Si O O O O O O O Si O O Si O O O Si Si Si Si O O Si O O O Si O Si O O O O O O O Si O O O Si O Si O O Si Si O O Si O Si O O Si Si O O O Si O Si O O Si O Si O O O O Hf Hf O Hf Hf O O O O O O O O Hf O O Hf Hf O Hf O Hf Hf O O O Hf O Hf Hf O Hf O Hf O O O O Hf O Hf Hf O Hf O Hf O Hf O O O O O O O O O O O O O O O Hf Hf Hf O O O O Na Na O Na Na Tb O O Tb Na O Na", "tags": "00010000110000011110000101110100111110010010011010111110110100111001111021121221221111122221212221111121122211212212122211121112221211222121211211111111111111", "positions_angstrom": [[8.595, 2.858, 5.065], [7.49, 2.323, 7.375], [4.572, 2.184, 7.66], [4.382, 4.176, 12.213], [8.938, 7.068, 8.316], [7.246, 3.088, 5.966], [4.482, 1.883, 6.07], [7.182, 4.684, 6.249], [8.267, 3.272, 11.698], [5.592, 10.312, 8.413], [0.291, 10.341, 7.73], [3.583, 8.041, 5.613], [9.866, 8.601, 6.023], [5.073, 6.066, 6.177], [10.054, 2.414, 5.667], [10.075, 5.164, 11.437], [2.012, 5.193, 11.864], [5.2, 1.363, 8.957], [3.76, 0.671, 9.631], [5.875, 2.416, 5.386], [7.478, 7.368, 6.215], [3.532, 6.531, 6.217], [8.811, 2.454, 8.297], [5.146, 5.511, 12.878], [6.568, 6.095, 6.752], [9.037, 3.74, 9.246], [0.259, 10.725, 15.3], [2.306, 1.064, 12.164], [2.935, 6.519, 7.738], [3.26, 4.5, 9.733], [10.207, 0.818, 5.329], [3.209, 9.513, 6.201], [2.504, 2.5, 11.295], [0.337, 9.209, 11.428], [9.942, 9.412, 12.689], [1.305, 1.519, 13.333], [9.017, 1.144, 9.225], [2.65, 5.409, 5.403], [6.499, 6.269, 8.373], [6.15, 2.132, 9.884], [4.184, 0.282, 5.825], [2.167, 3.931, 5.944], [1.074, 5.884, 9.439], [8.343, 9.506, 7.842], [10.048, 2.59, 7.277], [7.625, 6.83, 9.384], [5.225, 10.117, 14.84], [9.527, 10.202, 8.739], [7.877, 5.7, 10.461], [0.786, 3.398, 5.241], [3.074, 4.058, 11.305], [0.114, 1.658, 14.502], [10.005, 9.38, 10.019], [4.348, 8.492, 10.025], [0.865, 6.051, 11.046], [2.064, 4.099, 7.579], [4.181, 9.704, 8.994], [9.678, 1.712, 17.144], [1.741, 9.798, 5.605], [8.77, 4.39, 10.742], [8.673, 8.107, 7.047], [3.147, 9.31, 7.803], [0.904, 7.625, 11.413], [5.124, 6.627, 11.673], [5.513, 8.072, 11.104], [3.262, 2.797, 5.54], [2.335, 5.307, 8.65], [6.94, 8.048, 10.258], [3.726, 0.616, 12.849], [5.231, 10.485, 13.242], [5.493, 9.142, 12.315], [0.245, 10.005, 6.139], [3.358, 3.288, 22.65], [1.684, 1.527, 17.108], [6.58, 5.118, 13.374], [0.916, 3.287, 22.711], [8.389, 1.703, 18.599], [2.065, 5.036, 22.285], [8.566, 8.536, 20.696], [0.449, 10.4, 17.309], [9.977, 6.786, 21.186], [8.606, 10.291, 22.646], [5.588, 2.842, 15.048], [4.483, 6.797, 19.094], [1.883, 10.306, 18.922], [4.502, 10.064, 18.797], [4.28, 1.425, 17.013], [8.606, 3.291, 22.649], [6.164, 3.288, 22.703], [2.064, 1.536, 22.284], [5.845, 1.539, 20.885], [9.833, 5.09, 17.047], [7.311, 5.038, 22.278], [3.186, 6.4, 15.695], [0.916, 10.285, 22.709], [9.979, 3.288, 21.18], [8.568, 1.544, 20.693], [0.538, 3.327, 17.264], [3.046, 1.545, 18.586], [9.455, 10.256, 18.936], [4.409, 5.286, 16.98], [1.918, 3.332, 18.806], [2.065, 8.535, 22.286], [6.931, 0.952, 17.424], [0.489, 6.829, 17.198], [4.727, 6.789, 21.176], [5.841, 5.039, 20.886], [7.312, 8.537, 22.278], [9.625, 8.41, 16.939], [3.116, 4.968, 18.613], [3.318, 1.539, 20.699], [6.755, 8.673, 17.364], [6.165, 6.789, 22.702], [3.358, 10.291, 22.656], [8.444, 8.415, 18.554], [3.316, 8.542, 20.699], [2.993, 8.569, 18.558], [7.314, 1.539, 22.276], [0.593, 1.537, 20.895], [9.98, 10.286, 21.18], [7.25, 6.778, 19.02], [8.382, 5.054, 18.523], [4.417, 3.314, 19.009], [4.727, 3.288, 21.177], [0.639, 3.037, 15.223], [1.956, 4.992, 16.839], [9.764, 3.368, 19.047], [0.591, 5.039, 20.899], [0.918, 6.786, 22.717], [3.361, 6.789, 22.653], [9.76, 6.836, 19.0], [6.166, 10.289, 22.704], [4.117, 6.055, 14.051], [1.624, 8.71, 17.026], [8.562, 5.044, 20.694], [3.314, 5.042, 20.696], [8.606, 6.788, 22.658], [7.284, 3.349, 18.662], [0.593, 8.532, 20.897], [5.461, 10.286, 16.872], [4.727, 10.289, 21.18], [5.839, 6.814, 17.584], [1.283, 6.774, 15.224], [5.843, 8.539, 20.887], [4.152, 7.964, 16.732], [9.1, 1.882, 14.045], [7.674, 1.158, 11.076], [0.383, 4.915, 13.973], [1.606, 10.321, 11.337], [0.604, 8.73, 14.445], [8.324, 10.244, 13.94], [5.724, 3.314, 17.058], [7.02, 5.311, 16.987], [6.463, 0.942, 12.919], [7.153, 2.967, 13.611], [2.09, 2.032, 8.911], [1.957, 6.759, 18.645], [3.408, 1.983, 14.966]]}, "notes_on_the_results": {"known_limit": "Where our DFT code holds a lanthanide's 4f shell in the core, it uses pslibrary's PAW files with an added f projector. That projector was set by agreement with VASP, so a repeat in VASP isn't wholly independent. "}, "run_times": ["melt and quench of 2 cells with the learned potential PET-MAD, 64 runs (158 atoms): 2,491 to 6,196 s each on 4 vCPUs (AMD EPYC, Intel Xeon).", "r²SCAN relaxation in our DFT code, 127 runs (158 atoms): 100 to 1,220 s each on 16 vCPUs (AMD EPYC, Intel Xeon).", "HSE06 single point in our DFT code, 4 runs (158 atoms): 748 to 918 s each on 16 vCPUs (Intel Xeon)."]}